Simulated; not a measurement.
{"formula": "ZrGe0.9Si0.1O4", "space_group": "I4_1/a", "property": "random alloy", "of": {"alloy": "ZrGe1-xSixO4", "x": 0.1}, "method": {"name": "r²SCAN on a special quasirandom cell of 120 atoms, at 0 K and without the entropy of mixing; the gap is HSE06's without spin–orbit coupling, self-consistent on one k-point, plus what a dense mesh adds in the end members, and with degenerate band edges averaged", "program": "The DFT code, and icet 4.0 for the arrangement"}, "notes": ["A point with no name holds a band edge of an end member, and in the alloy may lie on a valley's slope.", "In our tests two codes' mixing energies differed by up to 1.3 meV per atom, which here would be 0.09 eV in the interaction parameter.", "The cell holds only 2 Si atoms, so it is a rough stand-in for a random alloy, above all for the bowing.", "The distances are means over each shared site's 4 nearest atoms.", "Our list of phases has no other structure of this formula, so none was compared.", "Coordinates of k are in the reciprocal axes of the conventional cell."], "values": {"band_gap_eV": 5.8, "band_gap_with_spin_orbit_eV": 5.8, "gap_type": "indirect", "valence_top_at": "Γ", "conduction_bottom_at": "near k = (0.55, 0.13, 0.02)", "least_direct_gap_eV": 6.02, "gaps_to_the_conduction_edge_at_other_points_eV": {"near k = (0.39, 0.39, 0.89)": 6.05, "near k = (0, 0, 0.64)": 6.15}, "bowing_at_this_x_eV": 0.14, "end_members_gaps_in_this_structure_eV": {"ZrGeO4": 5.78, "ZrSiO4": 5.98}, "mixing_energy_meV_per_atom": 1.6, "interaction_parameter_eV_per_shared_site": 0.108, "formation_energy_eV_per_atom": -2.854, "density_g_per_cm3": 5.93, "volume_Å3_per_atom": 10.42, "volume_above_vegards_law_percent": 0.0, "mean_nearest_neighbour_distances_Å": {"Ge–O": 1.77, "Si–O": 1.66}}, "structure": {"origin_choice": 2, "cell": {"a": 4.86, "c": 10.589}, "sites": [["Zr", "4a", 0, 0.25, 0.125], [{"Ge": 0.9, "Si": 0.1}, "4b", 0, 0.25, 0.625], ["O", "16f", 0.1705, 0.0158, 0.2939]], "relaxed_in": "r²SCAN", "starting_structure": "one between the relaxed ZrGeO4 and ZrSiO4, both begun in the structure of ZrGeO4, which is a measured one from the Crystallography Open Database"}, "ground_state": {"method": "r²SCAN", "program": "dft", "energy_above_hull_meV_per_atom": 8}, "notes_on_the_results": {"notes": ["The bowing is of the gap from Γ to near k = (0.55, 0.13, 0.02), which is 5.78 eV in ZrGeO4 and 6.09 in ZrSiO4.", "Among measured and predicted phases the hull is of ZrGeO4 (I4_1/a) and ZrSiO4 (I4_1/amd), and lies 6 meV per atom below the end members in this structure, from which the mixing energy is taken.", "The structure is the supercell's average, in ZrGeO4's symmetry, and the atoms lie up to 0.10 Å from its sites. A learned potential took the relaxation's first steps, and DFT finished it.", "The formation energy is relative to ω-Zr (lower in r²SCAN than its usual form), diamond Ge, diamond Si and O₂ molecules."], "on_the_method": {"known_error": "In our tests on crystals other than halides to which it gave 4 to 6 eV, HSE06 missed 14 measured band gaps by 0.4 eV on average, nearly always too narrow, and 28 edges of absorption by as much, either way."}}, "run_times": {"this_property": ["r²SCAN single point, 6 runs (12 atoms): from 7 s (75 k-points, spin-polarised) to 12 s (288 k-points) on 4 vCPUs, summing to 57 s.", "r²SCAN relaxation, 2 runs (12 atoms, 75 k-points, 5 steps): 7 to 9 s each on 4 vCPUs.", "r²SCAN relaxation (120 atoms, 2×2×2 k-mesh, 5 steps): 73 s on 16 vCPUs (AMD EPYC).", "r²SCAN single point with band energies, 7 runs (12 atoms): from 5 s (10 k-points, bands at 4 k-points) to 21 s (75 k-points, bands at 81 k-points) on 4 vCPUs, summing to 67 s.", "r²SCAN single point with band energies (120 atoms, 1 k-point, bands at 10 k-points): 50 s on 16 vCPUs (AMD EPYC).", "The learned potential PET-MAD, first guess at the structure, which DFT may not use (12 atoms): 16 s on 4 vCPUs (AMD EPYC).", "The learned potential PET-MAD, relaxations of the shaken end members, with the choice of their supercell (120 atoms): 34 s on 4 vCPUs (Intel Xeon).", "HSE06 single point with band energies, 4 runs (12 atoms, bands at 4 k-points): from 12 s (4×4×4 k-mesh) to 19 s (10 k-points) on 16 vCPUs (AMD EPYC), summing to 62 s.", "icet and the learned potential PET-MAD, search for a special quasirandom structure, and its relaxation to start DFT from (120 atoms): 38 s on 4 vCPUs (Intel Xeon).", "r²SCAN+SOC single point with band energies, 2 runs (12 atoms, 10 k-points, bands at 4 k-points): 9 to 10 s each on 4 vCPUs (AMD EPYC).", "HSE06 single point with unfolded bands (120 atoms, 1 k-point, bands at 4 k-points): 26 min on 16 vCPUs (AMD EPYC).", "Together these used 8.1 vCPU-hours.", "Its runs, timed or not, include those on its pure end members."]}}